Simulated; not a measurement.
{"formula": "ScMnB4", "space_group": "P6/mmm", "property": "optical response and colour of a metal", "method": {"name": "r²SCAN", "program": "dft", "known_error": "In our tests on 21 metals, its reflectance near 633 nm missed the measured one by 4 percentage points in the median, but by 19 to 28 in copper, TiN and AuAl₂, and in an earlier test by 38 in VN."}, "notes": ["The spectrum is that of independent particles, without local fields or spin–orbit coupling. The free electrons' damping isn't calculated, but taken as 0.1 eV. The transitions between bands are smeared by 0.1 eV, and their lifetimes, which would smooth peaks and dips, are left out.", "A reflectance is a flat surface's at normal incidence, and the colour is that of its mirror reflection in daylight. They and ε are means over polarisations. The film is free-standing and has that mean ε, and the sunlight is AM1.5G. The sphere is far smaller than the wavelength, and a value for a range is a mean over photon energy.", "These are the figures of the magnetic order that is given, and can change much with that order. The plasma energy and colour can be far off if the moments are false.", "The lowest plasmon is taken as the first energy at which ε₁ rises through zero with an ε₂ under 2, or under 5 if that zero is sharp. The strongest peak of energy loss can lie far higher. Over 8 eV ε₁ often grazes zero, so the plasmon can be many eV wide, and another zero could have counted. Its energy hasn't been tested against measurement.", "The remaining notes are on the crystal's structure and ground state.", "r²SCAN can give a metal moments that are too large, or that the real one lacks, and can choose the wrong order."], "structure": {"cell": {"a": 3.061, "c": 6.512}, "sites": [["Sc", "1a", 0, 0, 0], ["Mn", "1b", 0, 0, 0.5], ["B", "4h", "1/3", "2/3", 0.2701]], "relaxed_in": "r²SCAN", "starting_structure": "a calculated one from the Open Quantum Materials Database"}, "values": {"unscreened_plasma_energy_of_free_electrons_eV": 4.77, "least_unscreened_plasma_energy_over_polarisations_eV": 4.37, "polarisation_of_plasmon_and_onset": "across c", "lowest_plasmon_eV": 21.98, "interband_onset_eV": null, "reflectance_percent": {"450 nm": 44, "550 nm": 48, "633 nm": 49, "650 nm": 49}, "permittivity_at_633_nm": {"ε1": 2.7, "ε2": 16}, "interband_ε2": {"0.5 eV": 16, "0.75 eV": 18, "1 eV": 21, "1.25 eV": 20, "1.5 eV": 19, "2 eV": 16, "3 eV": 11, "5 eV": 7.9}, "colour_CIELAB": {"L*": 75, "a*": -1, "b*": 4, "C*": 4}, "sunlight_absorbed_by_an_opaque_piece_percent": 47, "daylight_through_a_10_nm_film_percent": 28, "width_of_hyperbolic_range_eV": 0.0, "absorption_of_a_small_sphere_in_water_um2_per_um3": {"400 to 700 nm": 17, "700 to 1350 nm": 6.5}, "mean_interband_ε2_from_800_to_2500_nm": 19}, "ground_state": {"method": "r²SCAN", "program": "dft", "energy_above_hull_meV_per_atom": 72, "magnetic_order": "ferromagnetic"}, "notes_on_the_results": {"notes": ["The free electrons' plasma energy is 4.77 eV (5.0 across c and 4.4 along c). The plasmon is given for light polarised across c, where the crystal conducts best. That polarisation's ε₁ first rises through zero at 1.90 eV, but with an ε₂ of 16 that is too damped to count as a plasmon. The lowest zero that is sharp, or has little loss, is the plasmon at 21.98 eV.", "Up to 8 eV, the mean ε₂ of the transitions between bands has a local peak of 21 at 1.1 eV. For light polarised across c, the ε₂ of the transitions between bands is already over 1 at 0.3 eV, the lowest energy that is looked at, so no onset is given. A clear window, in which it stays under 1 just above the plasmon, is looked for only where the plasmon lies under 5 eV.", "At 633 nm, depending on the polarisation, it reflects 50% across c and 47% along c, a contrast of 3 points.", "The absorption of a small sphere of it in water has no strong, clear peak between 0.5 and 5 eV, but rises to 45 μm² per μm³ by 5 eV. The sphere's plasmon needs ε₁ near −3.5 and a small ε₂.", "From 5.93 eV to 7.49 eV, ε₁ is negative for one polarisation and positive for another, and that is the widest of several such stretches. But to count as hyperbolic it has to be larger in size than ε₂ in both, and no such range is 0.05 eV wide. Within that stretch it comes nearest at 6.96 eV, where ε is 3.0 + 6.6i across c and −2.3 + 6.5i along c.", "The remaining notes are on the crystal's structure and ground state.", "The crystal lies 72 meV per atom above another structure of this formula, one built by analogy with a form of ScFeB₄, in space group Pbam."]}, "run_times": {"this_property": ["r²SCAN single point with independent-particle optics (6 atoms, 2,048 k-points, 51 bands, k·p interpolation between the k-points, spin-polarised): 64 s on 4 vCPUs (Intel Xeon)."]}}